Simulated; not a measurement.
{"formula": "KAgSeO4", "space_group": "P31c", "property": "spin–orbit splittings at the band edges", "method": {"name": "r²SCAN with spin–orbit coupling", "program": "dft", "known_error": "In our tests on 11 semiconductors with no atom heavier than tellurium, r²SCAN's split-off energies were typically 5% under the measured ones (in Carrier and Wei, arXiv:cond-mat/0403409), while its gaps are usually too narrow, and its spin splittings have had only one test against measurement (Sakano et al., arXiv:1205.3005)."}, "notes": ["The bands, and so the gap, were made self-consistent with spin–orbit coupling, with no atom moved.", "The remaining notes are on the crystal's structure and ground state.", "r²SCAN puts Cu's and Ag's filled d levels too high, so such a compound's gap is typically 0.8 to 1.5 eV too narrow, and can close."], "structure": {"cell": {"a": 5.588, "c": 9.196}, "sites": [["K", "2a", 0, 0, 0], ["Ag", "2b", "1/3", "2/3", 0.2309], ["Se", "2b", "1/3", "2/3", 0.7951], ["O", "2b", "1/3", "2/3", 0.9734], ["O", "6c", 0.0923, 0.3593, 0.7362]], "relaxed_in": "r²SCAN", "starting_structure": "a calculated one, made by putting other elements into a structure from the Materials Project or the Crystallography Open Database and relaxing it with the learned potential PET-OMat"}, "values": {"r²SCAN_gap_without_the_coupling_eV": 2.43, "r²SCAN_gap_with_the_coupling_eV": 2.39, "valence_top_at": "M", "conduction_bottom_at": "Γ", "valence_spin_splitting_meV": 0, "valence_spin_splitting_coefficient_α_eV_Å": "under 0.05", "conduction_spin_splitting_meV": 0, "conduction_spin_splitting_coefficient_α_eV_Å": "under 0.05"}, "ground_state": {"method": "r²SCAN", "program": "dft", "energy_above_hull_meV_per_atom": 32, "magnetic_order": "none"}, "notes_on_the_results": {"notes": ["Without the coupling, neither edge is a threefold level that lies clear of the other bands, so no split-off energy is given.", "Spins at the valence edge: the band's two branches lie within 1 meV of each other. Near M they have no splitting that is linear in k, or one with a coefficient under 0.05 eV Å. The fit gives about 0.029, which is too small to be resolved here.", "Spins at the conduction edge: the band's two branches lie within 1 meV of each other. Near Γ they have no splitting that is linear in k, or one with a coefficient under 0.05 eV Å. The fit gives about 0.013, which is too small to be resolved here."]}, "run_times": {"this_property": ["r²SCAN+SOC single point with band energies (14 atoms, 48 k-points, with a search for the band edges over many further k-points): 56 s on 16 vCPUs (Intel Xeon)."]}}